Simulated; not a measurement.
{"formula": "LaMg2Al9", "space_group": "R-3m", "property": "surface energy and work function", "of": {"face": "(0 1 -1 2)", "termination": "3 Al, with Mg at 0.20 Å beneath it as cut"}, "method": {"name": "r²SCAN on a slab", "program": "dft", "known_error": "In our r²SCAN tests, work functions were 0.2 eV too low on average and up to 0.7 (37 faces of 16 crystals), and five elements' mean surface energies within 21% of measurement; compounds' are untested."}, "notes": ["The surface stress is rough: in our test on one face of a metal, it went from 0.8 to 1.9 N/m with the mesh and the thickness.", "The cut breaks 19.5 Al–Al (2.73 to 3.19 Å), 15.6 Mg–Al (3.14 to 3.25 Å), 11.7 La–Al (3.19 to 3.54 Å) and 3.9 Mg–Mg (3.40 Å) bonds per nm², for the two new faces together.", "The slab is bare and stoichiometric. A learned potential (PET-OMat) chose its cut and starting positions, from which r²SCAN relaxed it. A reconstruction may have been missed, and no other thickness was tried."], "values": {"surface_energy_J_per_m2": 0.86, "work_function_eV": 3.96, "tensile_surface_stress_averaged_over_directions_N_per_m": 0.8, "outer_atoms_move_out_from_slab_middle_A": {"Al": {"least": -0.13, "greatest": -0.01}}}, "structure": {"cell": {"a": 5.53, "c": 26.062}, "sites": [["La", "3a", 0, 0, 0], ["Mg", "6c", 0, 0, 0.1443], ["Al", "3b", 0, 0, 0.5], ["Al", "6c", 0, 0, 0.3349], ["Al", "18h", 0.1644, 0.8356, 0.2487]], "relaxed_in": "r²SCAN", "starting_structure": "a calculated one from the Alexandria database", "slab": {"atoms": 36, "thickness_A": 13.5, "surface_cell": {"a": 5.53, "b": 9.26, "gamma": 90.0}}}, "ground_state": {"method": "r²SCAN", "program": "dft", "energy_above_hull_meV_per_atom": 22, "magnetic_order": "none"}, "run_times": {"this_property": ["The learned potential PET-OMat, first guess at the structure, which DFT may not use (12 atoms): 6 s on 4 vCPUs (AMD EPYC).", "The learned potential PET-OMat, screening and relaxations of candidate slabs, 4 runs (at most 112 atoms): from 36 s (1 face) to 4.9 min (12 faces) on 16 vCPUs, summing to 7.8 min.", "r²SCAN relaxation in a fixed cell, 6 runs (cell with vacuum): from 10 s (24 atoms, 49 k-points, 4 steps) to 89 s (72 atoms, 16 k-points, 5 steps) on 16 vCPUs, summing to 3.9 min.", "r²SCAN single point, 11 runs: from 12 s (12 atoms, 840 k-points) to 77 s (48 atoms, 60 k-points, cell with vacuum) on 16 vCPUs, summing to 6.1 min.", "Together these used 4.8 vCPU-hours.", "These runs were for 6 cuts of its faces together."]}}